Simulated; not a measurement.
{"formula": "Co2AlGe2", "space_group": "P-3m1", "property": "electric field gradients and quadrupole couplings", "method": {"name": "r²SCAN", "program": "dft", "known_error": "In our tests on 74 crystals, 83 quadrupole couplings of various elements lay typically 10% from the measured ones, and within 25% four times in five, though small ones can be far off."}, "notes": ["The gradients are for atoms at rest. Vzz is the tensor's principal value of largest size. A coupling is the size of eQVzz/h, for the isotope's tabulated quadrupole moment Q (Stone, IAEA, INDC(NDS)-0833, 2021).", "The remaining notes are on the crystal's structure and ground state.", "r²SCAN puts the magnetic metals Cr, Fe and Co too low in energy beside many of their compounds, so one that has been made can seem unstable, most of all where that element is among its competing phases."], "caution": "Some of these results are doubtful; see the notes after them.", "structure": {"cell": {"a": 4.023, "c": 4.72}, "sites": [["Co", "2d", "1/3", "2/3", 0.1565], ["Al", "1a", 0, 0, 0], ["Ge", "2d", "1/3", "2/3", 0.6564]], "relaxed_in": "r²SCAN", "starting_structure": "a calculated one from the Alexandria database"}, "values": {"sites": {"Co": {"Vzz_1e21_V_per_m2": 1.26, "asymmetry": 0.0, "isotope": "59Co", "quadrupole_coupling_size_MHz": 12.8, "highest_NQR_line_MHz": 2.74}, "Al": {"Vzz_1e21_V_per_m2": 4.09, "asymmetry": 0.0, "Vzz_axis": "along c", "isotope": "27Al", "quadrupole_coupling_size_MHz": 14.5, "highest_NQR_line_MHz": 4.35}, "Ge": {"Vzz_1e21_V_per_m2": -11.2, "asymmetry": 0.0, "isotope": "73Ge", "quadrupole_coupling_size_MHz": 53.1, "highest_NQR_line_MHz": 8.85}}}, "ground_state": {"method": "r²SCAN", "program": "dft", "energy_above_hull_meV_per_atom": 81, "magnetic_order": "none"}, "notes_on_the_results": {"notes": ["By Löwdin's projections, Al's p orbital along the axis of Vzz holds 0.59 electrons, and the two across it 0.81 each on average. These counts move charge from anions to cations, so they compare only between sites with like neighbours, and to about 0.03 electron. In our tests such counts followed large changes of a gradient, but not always those of about 10%.", "At Co and Ge, a coarser mesh of k-points may change the gradient by up to a quarter, or by 0.04 × 10²¹ V/m² where it is small."]}, "run_times": {"this_property": ["r²SCAN single point with electric field gradients (5 atoms, 6,174 k-points): 9 s on 16 vCPUs (AMD EPYC).", "r²SCAN single point with electric field gradients (5 atoms, 3,402 k-points): 17 s on 4 vCPUs (AMD EPYC).", "r²SCAN single point (5 atoms, 1,617 k-points): 11 s on 4 vCPUs (AMD EPYC).", "Together these used 4.3 vCPU-minutes."]}}